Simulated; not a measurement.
{"formula": "CoReO4", "space_group": "Cmmm", "property": "orbital make-up of the electronic states", "method": {"name": "r²SCAN+U (U = 2.3 eV on Co), with Löwdin's projections of the states", "program": "our DFT code", "known_error": "In our tests on eleven compounds of Cr to Ni, VASP's U, which acts on other orbitals than our DFT code's, gave the d states 1 to 9 points more of the valence edge, in one made the lowest empty state another band's, and moved the d states' centre up by up to 0.4 eV and the anion's p down by up to 0.6 in the five where those were compared, while another choice of orbitals often changes a share by 10 to 60% of itself."}, "notes": ["Our DFT code projects the states on free atoms' orbitals, made orthogonal by Löwdin's method, and our own script averages over energy, so counts and shares are approximate.", "A shell's centre is the mean energy of the middle 80% of its filled states, over all its element's atoms, and its marks are the means around their 10% and 90% points. Its count includes its share of the bonds, so a formally empty shell has one too.", "What a shell has below the lowest energy that is counted, as in the 2s bands of N, O and F, is left out, so its count can be short.", "Energies are from the valence-band top, and states are counted down to −12 eV. A shell may have gaps between its marks, so its centre is a mean and needn't be a level. Weight in a distant band can pull a mark far out, and the centre too.", "The U lowers the filled states of the shell that it acts on and raises the empty ones, so these figures depend on its size.", "The shares of the highest filled and the lowest empty state are means over any states that are degenerate with them. Those within 0.3 eV can differ, since a flatter band nearby can outweigh that state.", "The rest of the states lies in shells that aren't named, such as most elements' outer s, or in no orbital, as between the atoms. Most metals' empty p shells aren't projected on, so their neighbours' counts and shares take in part of that weight.", "These states are calculated without spin–orbit coupling, which would split Re 5d.", "The remaining notes are on the crystal's structure and ground state.", "A non-collinear magnetic order, of which none was calculated, may be lower.", "The magnetic orders were compared without spin–orbit coupling, which is strong on Re, and can change which is lowest.", "r²SCAN+U can choose the wrong magnetic order, or give one to a crystal that really has none."], "caution": "The crystal's structure or ground state is in some doubt; see the notes after the results.", "values": {"filled_shells": {"Co 3d": {"electrons_per_atom": 7.1, "centre_eV": -3.13, "lower_mark_eV": -6.1, "upper_mark_eV": -1.0}, "Re 5d": {"electrons_per_atom": 4.1, "centre_eV": -5.19, "lower_mark_eV": -7.6, "upper_mark_eV": -0.7}, "O 2p": {"electrons_per_atom": 4.9, "centre_eV": -4.27, "lower_mark_eV": -7.2, "upper_mark_eV": -1.7}}, "shares_within_0.3_eV_of_the_valence_band_top_percent": {"Re 5d": 56, "O 2p": 34, "Co 3d": 7, "the rest": 3}, "shares_within_0.3_eV_of_the_conduction_band_bottom_percent": {"Re 5d": 65, "O 2p": 21, "Co 3d": 8, "the rest": 7}, "shares_of_the_highest_filled_state_percent": {"Re 5d": 55, "O 2p": 40, "Co 3d": 2, "the rest": 2}, "shares_of_the_lowest_empty_state_percent": {"Re 5d": 73, "O 2p": 17, "Co 3d": 1, "the rest": 9}}, "structure": {"cell": {"a": 6.413, "b": 6.572, "c": 3.073}, "sites": [["Co", "2a", 0, 0, 0], ["Re", "2c", 0.5, 0, 0.5], ["O", "4h", 0.2156, 0, 0.5], ["O", "4i", 0, 0.3104, 0]], "relaxed_in": "r²SCAN+U (U = 2.3 eV on Co)", "starting_structure": "a calculated one from the Materials Project"}, "ground_state": {"method": "r²SCAN+U", "program": "our DFT code", "energy_above_hull_meV_per_atom": 34, "magnetic_order": "antiferromagnetic"}, "notes_on_the_results": {"notes": ["The remaining notes are on the crystal's structure and ground state.", "The crystal lies 34 meV per atom above another structure of this formula, one from our own calculations in space group C2/m.", "The electrons with a U may settle in several states, and this is the lowest that a search found in this cell.", "The crystal has moments on Re, which has no U, and in our tests on such compounds the gap in r²SCAN+U was typically a third of HSE06's."]}, "run_times": {"this_property": ["Our DFT code, r²SCAN+U single point with density of states (12 atoms, 250 k-points, 1,458-point k-mesh for the density of states, spin-polarised): 36 s on 16 vCPUs (AMD EPYC)."]}}